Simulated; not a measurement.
{"formula": "Ba5Zn5Ga2", "space_group": "C2/m", "property": "Bader charges", "method": {"name": "r²SCAN, with Bader's analysis of the density", "program": "our DFT code", "known_error": "In our tests on over 100 crystals, our DFT code's and VASP's mean charges of an element differed by 0.01 e in the median, and by about 0.3 e at most, in perchlorates, where our DFT code's match a calculation with all the electrons."}, "notes": ["Sites are numbered by element in the order of the structure's list, and are given only where an element's atoms differ by 0.05 e or more.", "A Bader charge is not an oxidation state: in a salt it's usually smaller, and in an alloy it also counts how the atoms share the space.", "Our own script averages the atoms' charges, and gives any maximum of the density on a bond between two like atoms of a non-metal or metalloid to those atoms.", "Electrons between the atoms, as in an electride, count as an atom's unless the density has a maximum there."], "caution": "The crystal's structure or ground state is in some doubt; see the notes after the results.", "structure": {"cell": {"a": 17.428, "b": 4.5, "c": 13.173, "beta": 129.71}, "sites": [["Ba", "2a", 0, 0, 0], ["Ba", "4i", 0.3171, 0, 0.4266], ["Ba", "4i", 0.3858, 0, 0.197], ["Zn", "2c", 0, 0, 0.5], ["Zn", "4i", 0.0785, 0, 0.3121], ["Zn", "4i", 0.2939, 0, 0.8344], ["Ga", "4i", 0.3906, 0, 0.7388]], "relaxed_in": "r²SCAN", "starting_structure": "a calculated one from the Alexandria database"}, "values": {"mean_charges_e": {"Ba": 1.13, "Zn": -0.78, "Ga": -0.88}, "charges_of_unlike_sites_e": {"Ba1": 1.2, "Ba2": 1.12, "Ba3": 1.12, "Zn1": -0.95, "Zn2": -0.59, "Zn3": -0.89}, "mean_basin_volumes_Å3": {"Ba": 32.5, "Zn": 35.0, "Ga": 29.8}}, "ground_state": {"method": "r²SCAN", "program": "our DFT code", "energy_above_hull_meV_per_atom": 83, "magnetic_order": "ferromagnetic", "kind_of_order_is_decided_in_this_method": false}, "notes_on_the_results": {"notes": ["The remaining notes are on the crystal's structure and ground state.", "The magnetic order is undecided, since no order with opposed spins was tried. DFT often gives a metal weak moments that the real one lacks, so this one's may not be real."]}, "run_times": {"this_property": ["Our DFT code, r²SCAN single point with Bader charges (12 atoms, 240 k-points, spin-polarised): 83 s on 16 vCPUs (AMD EPYC)."]}}